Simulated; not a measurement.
{"formula": "Sc4Ni2RuGa", "space_group": "R-3m", "property": "magnetic ground state among collinear orders", "method": {"name": "r²SCAN", "program": "dft", "known_error": "On metals of V to Ni other than oxides and halides in our tests, it told rightly whether a magnet has a net moment or is an antiferromagnet in 82 of 96, made strong magnets' net moments 14% too large on average, and gave moments to 13 of 22 that have no magnetic order. Its competing phases and elements may have used any of our builds. Put on one zero, their energies agreed within 0.13 meV per atom in nine of ten, but about one magnetic run in fifty ended in another state."}, "notes": ["The moments are spins alone, and a site's is that within a sphere whose radius is about 0.4 of its atom's shortest bond.", "Moments that are too large can reverse the polarisation's sign, as they do in iron.", "In our tests r²SCAN made most magnetic metals' net moments too large, a few by over half. A weak moment can be several times too large, and even a large one may not be real."], "caution": "Some of these results are doubtful; see the notes after them.", "structure": {"cell": {"a": 4.538, "c": 22.385}, "sites": [["Sc", "6c", 0, 0, 0.1207], ["Sc", "6c", 0, 0, 0.372], ["Ni", "6c", 0, 0, 0.2504], ["Ru", "3a", 0, 0, 0], ["Ga", "3b", 0, 0, 0.5]], "relaxed_in": "r²SCAN", "starting_structure": "a calculated one from the Alexandria database"}, "values": {"magnetic_order": "ferromagnetic", "kind_of_order_is_decided_in_this_method": false, "net_moment_μB_per_formula_unit": 0.7, "magnetisation_T": 0.061, "site_moments_μB": {"Ni": 0.38, "Ru": 0.15, "Ga": 0.06}, "spin_polarisation_at_fermi_level_percent": -6, "list_of_orders": [{"order": "spins opposed in 2/3 of the Ni–Ni pairs at 4.54 Å and 2/3 at 4.57 Å", "energy_meV_per_magnetic_atom": -0.7}, {"order": "parallel spins", "energy_meV_per_magnetic_atom": 0}, {"order": "spins opposed in none of the Ni–Ni pairs at 4.54 Å and all at 4.57 Å", "energy_meV_per_magnetic_atom": 2.1}, {"order": "no moments", "energy_meV_per_magnetic_atom": 4.3}]}, "ground_state": {"method": "r²SCAN", "program": "dft", "energy_above_hull_meV_per_atom": 31}, "notes_on_the_results": {"notes": ["By their coarse meshes of k-points, the list's energies can be several meV off.", "The polarisation is averaged over about 0.1 eV, and is negative since it favours the minority spin.", "The magnetic order is undecided, since the lowest states are too close to rank with confidence. One of them has opposed spins and no net moment, and the values are for another. DFT often gives a metal weak moments that the real one lacks, so this one's may not be real.", "This is the lowest state found from nine collinear starts. The list's distances and energies, per Ni, are from rougher runs with fewer k-points, on the structure relaxed from parallel spins. With the full k-points, and relaxed only where that promised a gain, the best other state lies 0.9 meV per Ni higher."]}}